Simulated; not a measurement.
{"formula": "ScAg2", "space_group": "Cmcm", "property": "optical response and colour of a metal", "method": {"name": "r²SCAN", "program": "dft", "known_error": "In our tests on 21 metals, its reflectance near 633 nm missed the measured one by 4 percentage points in the median, but by 19 to 28 in copper, TiN and AuAl₂, and in an earlier test by 38 in VN."}, "notes": ["The spectrum is that of independent particles, without local fields or spin–orbit coupling. The free electrons' damping isn't calculated, but taken as 0.1 eV. The transitions between bands are smeared by 0.1 eV, and their lifetimes, which would smooth peaks and dips, are left out.", "A reflectance is a flat surface's at normal incidence, and the colour is that of its mirror reflection in daylight. They and ε are means over polarisations. The film is free-standing and has that mean ε, and the sunlight is AM1.5G. The sphere is far smaller than the wavelength, and a value for a range is a mean over photon energy.", "r²SCAN puts the filled d bands of Ag too high, so any transitions from them begin too low, in a true metal by some tenths of an eV.", "The lowest plasmon is taken as the first energy at which ε₁ rises through zero with an ε₂ under 2, or under 5 if that zero is sharp. The strongest peak of energy loss can lie far higher. Over 8 eV ε₁ often grazes zero, so the plasmon can be many eV wide, and another zero could have counted. Its energy hasn't been tested against measurement."], "caution": "The crystal's structure or ground state is in some doubt; see the notes after the results.", "structure": {"cell": {"a": 3.625, "b": 13.579, "c": 4.59}, "sites": [["Sc", "4c", 0, 0.0935, 0.25], ["Ag", "4c", 0, 0.4278, 0.25], ["Ag", "4c", 0, 0.7628, 0.25]], "relaxed_in": "r²SCAN", "starting_structure": "a calculated one from the Alexandria database"}, "values": {"unscreened_plasma_energy_of_free_electrons_eV": 4.56, "least_unscreened_plasma_energy_over_polarisations_eV": 3.85, "polarisation_of_plasmon_and_onset": "along a", "lowest_plasmon_eV": 10.12, "interband_onset_eV": null, "reflectance_percent": {"450 nm": 44, "550 nm": 45, "633 nm": 53, "650 nm": 55}, "permittivity_at_633_nm": {"ε1": -3.9, "ε2": 10}, "interband_ε2": {"0.5 eV": 71, "0.75 eV": 38, "1 eV": 19, "1.25 eV": 19, "1.5 eV": 15, "2 eV": 9.8, "3 eV": 7.5, "5 eV": 6.2}, "plasmonic_quality_−ε1/ε2_at_633_nm": 0.38, "colour_CIELAB": {"L*": 74, "a*": 5, "b*": 3, "C*": 6}, "sunlight_absorbed_by_an_opaque_piece_percent": 41, "daylight_through_a_10_nm_film_percent": 41, "width_of_hyperbolic_range_eV": 0.0, "absorption_of_a_small_sphere_in_water_um2_per_um3": {"400 to 700 nm": 26, "700 to 1350 nm": 7.1}, "mean_interband_ε2_from_800_to_2500_nm": 28}, "ground_state": {"method": "r²SCAN", "program": "dft", "energy_above_hull_meV_per_atom": 100, "magnetic_order": "none"}, "notes_on_the_results": {"notes": ["The free electrons' plasma energy is 4.56 eV (5.0 along a, 3.8 along b and 4.7 along c). The plasmon is given for light polarised along a, where the crystal conducts best. That polarisation's ε₁ first rises through zero at 2.94 eV, but with an ε₂ of 6.8 that is too damped to count as a plasmon. The lowest zero that is sharp, or has little loss, is the plasmon at 10.12 eV.", "Up to 8 eV, the mean ε₂ of the transitions between bands has local peaks of 9.8 at 4.4 eV and 8.8 at 6.0 eV. For light polarised along a, the ε₂ of the transitions between bands is already over 1 at 0.3 eV, the lowest energy that is looked at, so no onset is given. A clear window, in which it stays under 1 just above the plasmon, is looked for only where the plasmon lies under 5 eV.", "At 633 nm, by axis, ε is −5.1 + 8.7i along a, −0.73 + 11i along b and −6.0 + 11i along c. Depending on the polarisation, it reflects 56% along a, 45% along b and 58% along c, a contrast of 13 points.", "The absorption of a small sphere of it in water has no strong, clear peak between 0.5 and 5 eV, but rises to 66 μm² per μm³ by 5 eV. The sphere's plasmon needs ε₁ near −3.5 and a small ε₂.", "From 4.81 eV to 5.61 eV, ε₁ is negative for one polarisation and positive for another, and that is the widest of several such stretches. But to count as hyperbolic it has to be larger in size than ε₂ in both, and no such range is 0.05 eV wide. Within that stretch it comes nearest at 5.10 eV, where ε is −1.1 + 5.7i along a, −0.43 + 7.4i along b and 1.1 + 5.6i along c.", "The remaining notes are on the crystal's structure and ground state.", "The crystal lies 100 meV per atom above another structure of this formula, one from the Materials Project in space group I4/mmm."]}, "run_times": {"this_property": ["r²SCAN single point with independent-particle optics (6 atoms, 560 k-points, 280-point k-mesh for the optics, 94 bands, k·p interpolation between the k-points): 1.7 min on 4 vCPUs (Intel Xeon)."]}}